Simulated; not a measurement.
{"material": "amorphous SiO₂/largely crystalline HfO₂ with an oxide layer of 75% Gd and 25% Ra", "family": "dipole layers between amorphous silica and largely crystalline hafnia", "design": {"dopant": "Gd", "codopant": "Ra", "share": 25}, "added_cations_1e14_per_cm2": {"Gd": 5.44, "Ra": 1.81}, "method": "Learned potentials made this structure. NEP89 quenched the two films, and PET-MAD relaxed them, and then, with every mass set to 25 u, melted the middle of the stack at 5000 K, held it at 3200 K for 4.5 ps, cooled it to 1400 K in 9 ps and then to 100 K, and relaxed it. r²SCAN in VASP at 420 eV (PAW, Γ point, dipole correction) then relaxed it for up to 12 steps, towards 0.12 eV/Å. Atoms tagged 0 stayed where the potentials put them, and those tagged 2 moved as one body. A threshold shift is the vacuum step of a blank, which is the same stack with a layer of HfO₂, less this stack's. The learned potential is poor for open 4f shells, so it melted Y in place of Gd, and only the DFT relaxation tells the two apart. There Gd is trivalent, with its 4f electrons held in the core, so their levels are left out of the gap. Our DFT code has no PAW file of Eu, Gd or Yb with 4f in the core, so VASP calculated these cells. The undoped ones are our DFT code's.", "check_against_measurements": "This method missed its check: for six elements, differences between mean shifts were 0.32 V off, where 0.25 was allowed and predicting no change gives 0.44. That supports a large change's direction, and not its size. The other quantities are unchecked. Measured with Gd alone, in other stacks: about −0.35 V from a cap of unknown dose, though +0.11 V without the gate's silicon overlayer (Caraveo-Frescas et al., Applied Physics Letters, 2012). No measured shift was compared for Ra.", "limits": "There is no silicon channel, gate metal or fixed charge, and the layer was put at the interface by hand. The potentials have no explicit long-range electrostatics. PET-MAD's energies favour large dipoles more than r²SCAN's do, so it probably exaggerates differences between layers. The slab's free faces can set its gap. The melt's height is fixed by an assumed volume for each oxide, which the added thickness mostly repeats.", "note": "This is one small glass. Its step scatters from glass to glass by 0.6 to 1.2 V, depending on the layer, so only the mean of many is a prediction. A state's shares are of its weight inside VASP's PAW spheres, and another division would give other shares.", "zero_of_the_shifts": "The blank only adds HfO₂ to HfO₂, which should shift nothing, yet its vacuum step lies 0.26 ± 0.05 V from that of the stack with no layer, for an unknown cause. So the zero of these shifts is unsure by about that much, and those from the blank were mostly more negative than the measured ones.", "threshold_shift_of_all_cells_V": {"mean": -0.665, "standard_error": 0.073, "cells": 128, "mean_from_the_stack_with_no_layer": -0.4}, "r2SCAN": {"vacuum_step_hafnia_less_silica_eV": -1.341, "slab_gap_eV": 4.198, "highest_filled_state_shares": {"Si": 0.0, "O": 0.92, "Hf": 0.05, "Gd": 0.03, "Ra": 0.0}, "lowest_empty_state_shares": {"Si": 0.01, "O": 0.22, "Hf": 0.2, "Gd": 0.52, "Ra": 0.05}, "threshold_shift_V": -0.572, "largest_force_left_eV_per_angstrom": 0.12, "dopants": {"Gd": {"effective_coordination_number": 5.3, "oxygen_bond_angstrom": 2.299, "share_of_its_oxygens_on_Si": 0.5, "share_of_its_oxygens_on_Hf": 0.5}, "Ra": {"effective_coordination_number": 8.03, "oxygen_bond_angstrom": 2.914, "share_of_its_oxygens_on_Si": 0.47, "share_of_its_oxygens_on_Hf": 0.59}}, "Si_O_Si_bridges": 41, "oxygens_on_one_Si": 14, "O_O_bonds": 0}, "structure_from_the_learned_potentials": {"cell_angstrom": [10.5, 10.5, 30.0], "elements": "Si Si O O O O Si Si O Si Si Si O O Si O O O O O Si Si Si O Si Si O O Si Si O Si O O O O O Si Si O O O O O O O O O O O Si O Si O O O Si O O O Si O O O O O O O O Si Si O O O O O O O O Hf Hf O Hf Hf O O Hf O O Hf Hf O O O Hf O O O O O O O Hf O O Hf Hf Hf Hf O O Hf Hf O O O Hf Hf O O O O O O Hf O O Hf Hf O O O O Hf O O Hf O O O Hf O Hf O Gd O O O Gd Gd Gd O O O Ra O O O Gd Gd Ra O O", "tags": "0101000101110111110101010110000011101111000110111011010110100001100110101222221122222221122112121212111111122221122122211121221212122111112211111111111111111111111", "positions_angstrom": [[0.085, 1.847, 6.518], [1.04, 8.219, 9.585], [5.733, 1.923, 9.181], [2.132, 2.347, 12.115], [9.48, 2.924, 5.887], [9.494, 8.159, 6.458], [8.336, 3.964, 6.514], [0.492, 2.906, 16.208], [6.788, 7.422, 6.229], [3.665, 2.512, 11.603], [6.917, 1.866, 10.301], [5.452, 0.186, 12.271], [6.843, 3.628, 5.94], [5.615, 6.527, 11.951], [5.863, 7.871, 11.094], [9.037, 3.798, 12.612], [7.569, 6.016, 13.919], [2.01, 10.245, 13.1], [8.656, 5.58, 6.41], [7.943, 8.443, 14.647], [0.212, 9.227, 6.81], [9.699, 4.647, 11.365], [4.4, 2.756, 8.786], [2.858, 4.559, 18.916], [8.275, 7.118, 6.89], [8.599, 7.129, 10.043], [5.405, 9.032, 12.176], [4.267, 8.167, 5.447], [3.259, 9.254, 6.197], [3.869, 7.798, 8.566], [1.657, 8.867, 6.086], [5.261, 3.991, 6.2], [10.178, 6.666, 14.167], [8.529, 5.703, 10.877], [5.441, 0.432, 13.86], [4.216, 2.88, 5.575], [7.469, 8.041, 10.797], [9.516, 2.777, 13.788], [8.667, 6.938, 14.654], [3.652, 3.21, 10.137], [1.594, 2.156, 5.969], [10.28, 0.24, 6.322], [2.362, 7.375, 8.993], [4.897, 7.986, 9.808], [4.451, 3.416, 12.674], [8.092, 7.309, 8.51], [8.383, 1.584, 9.636], [4.224, 0.977, 11.559], [6.884, 3.292, 10.992], [3.715, 9.208, 7.768], [1.017, 6.218, 13.307], [0.147, 1.626, 13.405], [5.203, 6.975, 6.126], [10.114, 9.334, 13.078], [8.313, 3.641, 8.095], [10.197, 3.681, 14.962], [1.794, 1.324, 13.337], [0.012, 2.103, 8.12], [10.213, 7.362, 10.039], [4.516, 6.73, 7.566], [3.172, 1.799, 6.246], [5.078, 5.465, 5.501], [3.427, 1.845, 7.857], [1.364, 9.147, 10.858], [10.024, 3.664, 10.139], [3.462, 0.288, 5.69], [4.916, 3.97, 7.813], [2.826, 1.626, 14.552], [6.743, 0.66, 11.41], [9.313, 2.744, 8.988], [1.064, 9.079, 12.464], [0.502, 9.185, 8.428], [2.868, 2.539, 20.84], [4.285, 4.337, 22.74], [1.809, 2.582, 24.498], [4.618, 6.087, 24.552], [9.868, 2.579, 24.552], [1.809, 6.084, 24.499], [8.085, 8.075, 18.712], [1.46, 7.896, 20.327], [3.175, 9.584, 23.025], [7.058, 9.585, 24.496], [5.763, 7.833, 24.126], [0.511, 4.329, 24.128], [4.285, 0.835, 22.741], [1.758, 7.834, 22.539], [0.51, 7.83, 24.126], [5.662, 6.065, 20.778], [2.06, 5.434, 14.211], [0.514, 0.83, 24.128], [8.426, 9.582, 23.025], [5.195, 5.102, 14.57], [2.656, 0.772, 18.743], [9.538, 0.831, 22.74], [6.797, 0.998, 20.457], [7.008, 7.83, 22.539], [10.139, 3.38, 17.502], [1.809, 9.582, 24.498], [2.915, 9.56, 20.708], [7.059, 6.085, 24.499], [8.115, 4.132, 18.866], [5.297, 0.379, 19.304], [6.848, 4.392, 20.383], [0.392, 2.802, 20.388], [8.106, 0.91, 18.92], [3.973, 9.495, 18.856], [1.63, 4.44, 20.481], [3.174, 6.086, 23.025], [5.76, 0.833, 24.127], [4.617, 9.583, 24.552], [7.056, 2.582, 24.497], [4.76, 0.582, 15.735], [9.374, 9.662, 19.144], [9.868, 6.08, 24.55], [1.758, 4.333, 22.542], [5.464, 4.669, 18.646], [8.424, 2.58, 23.026], [8.425, 6.081, 23.025], [4.615, 2.586, 24.553], [7.909, 9.572, 20.823], [5.695, 2.698, 20.39], [0.563, 6.077, 19.979], [9.535, 4.329, 22.741], [8.179, 2.58, 20.932], [3.175, 2.585, 23.025], [7.008, 0.832, 22.541], [0.322, 1.302, 15.954], [5.76, 4.334, 24.128], [4.248, 6.156, 19.361], [7.005, 4.334, 22.542], [8.171, 6.074, 20.899], [1.758, 0.835, 22.54], [9.536, 7.832, 22.738], [7.022, 7.639, 20.446], [2.881, 7.635, 18.786], [2.946, 6.14, 20.954], [9.325, 2.552, 19.151], [1.694, 7.627, 12.874], [4.286, 7.835, 22.738], [9.868, 9.58, 24.552], [1.509, 0.906, 20.425], [0.119, 0.826, 18.819], [7.433, 8.476, 16.79], [5.956, 7.256, 16.324], [4.139, 2.658, 18.826], [8.674, 6.673, 16.269], [6.356, 10.136, 16.434], [0.498, 5.379, 11.993], [9.146, 10.446, 14.673], [3.429, 3.818, 14.739], [6.395, 4.567, 12.531], [1.947, 3.524, 16.378], [4.797, 2.37, 16.547], [9.322, 9.62, 16.81], [7.023, 4.381, 16.487], [8.262, 1.947, 14.333], [3.503, 9.848, 16.804], [5.381, 8.036, 19.221], [5.594, 7.166, 14.243], [1.265, 10.34, 17.185], [0.568, 6.111, 17.222], [0.565, 8.59, 18.507], [0.25, 9.602, 20.734]]}, "structure_after_r2SCAN": {"cell_angstrom": [10.5, 10.5, 30.0], "elements": "Si Si O O O O Si Si O Si Si Si O O Si O O O O O Si Si Si O Si Si O O Si Si O Si O O O O O Si Si O O O O O O O O O O O Si O Si O O O Si O O O Si O O O O O O O O Si Si O O O O O O O O Hf Hf O Hf Hf O O Hf O O Hf Hf O O O Hf O O O O O O O Hf O O Hf Hf Hf Hf O O Hf Hf O O O Hf Hf O O O O O O Hf O O Hf Hf O O O O Hf O O Hf O O O Hf O Hf O Gd O O O Gd Gd Gd O O O Ra O O O Gd Gd Ra O O", "tags": "0101000101110111110101010110000011101111000110111011010110100001100110101222221122222221122112121212111111122221122122211121221212122111112211111111111111111111111", "positions_angstrom": [[0.085, 1.847, 6.518], [1.041, 8.223, 9.586], [5.733, 1.923, 9.181], [2.154, 2.447, 12.202], [9.48, 2.924, 5.887], [9.494, 8.159, 6.458], [8.336, 3.964, 6.514], [0.373, 3.109, 16.208], [6.788, 7.422, 6.229], [3.674, 2.534, 11.619], [6.913, 1.904, 10.309], [5.418, 0.218, 12.264], [6.843, 3.628, 5.94], [5.628, 6.554, 11.952], [5.865, 7.892, 11.089], [9.032, 3.847, 12.542], [7.575, 6.069, 14.005], [1.979, 10.324, 13.056], [8.656, 5.58, 6.41], [7.863, 8.527, 14.631], [0.212, 9.227, 6.81], [9.715, 4.698, 11.324], [4.4, 2.756, 8.786], [2.724, 4.911, 18.894], [8.275, 7.118, 6.89], [8.596, 7.156, 10.036], [5.404, 9.069, 12.154], [4.267, 8.167, 5.447], [3.259, 9.254, 6.197], [3.869, 7.798, 8.566], [1.657, 8.867, 6.086], [5.261, 3.991, 6.2], [10.153, 6.774, 14.211], [8.525, 5.728, 10.849], [5.377, 0.468, 13.853], [4.216, 2.88, 5.575], [7.47, 8.073, 10.788], [9.503, 2.898, 13.77], [8.644, 7.05, 14.704], [3.653, 3.214, 10.143], [1.594, 2.156, 5.969], [10.28, 0.24, 6.322], [2.362, 7.375, 8.993], [4.897, 7.993, 9.804], [4.507, 3.387, 12.701], [8.092, 7.309, 8.51], [8.385, 1.6, 9.659], [4.181, 0.98, 11.531], [6.869, 3.343, 10.962], [3.715, 9.208, 7.768], [0.971, 6.299, 13.341], [0.104, 1.71, 13.404], [5.203, 6.975, 6.126], [10.075, 9.428, 13.095], [8.313, 3.641, 8.095], [10.215, 3.857, 14.875], [1.747, 1.383, 13.371], [0.012, 2.103, 8.12], [10.213, 7.364, 10.02], [4.516, 6.73, 7.566], [3.172, 1.799, 6.246], [5.078, 5.465, 5.501], [3.427, 1.845, 7.857], [1.334, 9.156, 10.861], [10.051, 3.703, 10.104], [3.462, 0.288, 5.69], [4.916, 3.97, 7.813], [2.735, 1.627, 14.641], [6.725, 0.719, 11.44], [9.313, 2.744, 8.988], [1.016, 9.15, 12.467], [0.502, 9.185, 8.428], [2.738, 2.865, 20.838], [4.136, 4.677, 22.727], [1.66, 2.922, 24.485], [4.468, 6.427, 24.539], [9.718, 2.919, 24.54], [1.66, 6.424, 24.486], [7.942, 8.411, 18.744], [1.324, 8.222, 20.302], [3.026, 9.924, 23.012], [6.908, 9.925, 24.484], [5.614, 8.173, 24.114], [0.362, 4.669, 24.115], [4.136, 1.175, 22.728], [1.608, 8.174, 22.526], [0.361, 8.17, 24.114], [5.546, 6.388, 20.786], [2.006, 5.529, 14.269], [0.364, 1.17, 24.115], [8.276, 9.922, 23.012], [5.134, 5.224, 14.557], [2.547, 1.042, 18.765], [9.388, 1.171, 22.727], [6.709, 1.316, 20.453], [6.859, 8.17, 22.527], [9.948, 3.667, 17.421], [1.66, 9.922, 24.485], [2.784, 9.886, 20.738], [6.91, 6.425, 24.486], [7.997, 4.431, 18.898], [5.202, 0.655, 19.352], [6.713, 4.712, 20.366], [0.295, 3.154, 20.327], [8.006, 1.234, 18.909], [3.862, 9.799, 18.908], [1.52, 4.789, 20.474], [3.025, 6.426, 23.012], [5.611, 1.173, 24.114], [4.468, 9.923, 24.539], [6.906, 2.922, 24.484], [4.741, 0.721, 15.741], [9.258, 9.981, 19.105], [9.719, 6.42, 24.537], [1.608, 4.673, 22.529], [5.338, 4.97, 18.685], [8.275, 2.92, 23.013], [8.276, 6.421, 23.012], [4.466, 2.926, 24.54], [7.792, 9.909, 20.833], [5.599, 2.999, 20.378], [0.463, 6.405, 19.986], [9.386, 4.669, 22.728], [8.082, 2.888, 20.932], [3.026, 2.925, 23.012], [6.858, 1.172, 22.528], [0.115, 1.519, 15.964], [5.611, 4.674, 24.116], [4.147, 6.481, 19.376], [6.856, 4.674, 22.529], [8.036, 6.416, 20.903], [1.608, 1.175, 22.527], [9.387, 8.172, 22.725], [6.896, 7.971, 20.46], [2.77, 7.953, 18.803], [2.844, 6.455, 20.957], [9.215, 2.878, 19.136], [1.655, 7.712, 12.922], [4.137, 8.175, 22.726], [9.718, 9.92, 24.539], [1.382, 1.235, 20.412], [0.013, 1.143, 18.808], [7.387, 8.61, 16.803], [5.898, 7.404, 16.369], [4.027, 2.973, 18.793], [8.672, 6.88, 16.325], [6.359, 10.293, 16.369], [0.476, 5.459, 12.012], [8.98, 10.592, 14.668], [3.403, 3.891, 14.744], [6.444, 4.596, 12.586], [1.874, 3.606, 16.452], [4.752, 2.532, 16.498], [9.193, 9.85, 16.823], [6.993, 4.535, 16.475], [8.193, 2.164, 14.328], [3.49, 10.083, 16.863], [5.251, 8.346, 19.265], [5.576, 7.294, 14.249], [1.202, 10.597, 17.156], [0.691, 6.319, 17.149], [0.457, 8.907, 18.5], [0.114, 9.926, 20.713]]}, "run_times": ["melt and quench of 2 cells with the learned potential PET-MAD, 64 runs (163 atoms): 2,218 to 5,334 s each on 4 vCPUs (AMD EPYC, Intel Xeon).", "r²SCAN relaxation in VASP, 128 runs (163 atoms): 1,166 to 4,806 s each on 16 vCPUs (AMD EPYC, Intel Xeon).", "HSE06 single point in VASP, 4 runs (163 atoms): 1,309 to 2,585 s each on 16 vCPUs (AMD EPYC, Intel Xeon)."]}